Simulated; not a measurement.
{"formula": "AgCuGa2Se4", "space_group": "I-4", "property": "surface energy and band edges", "of": {"face": "(1 0 1)", "terminations": ["Ag, with Se at 0.68 Å and Cu at 1.28 Å beneath it as cut", "Se, with Ga at 0.61 Å beneath it as cut"]}, "method": {"name": "r²SCAN on a slab, with HSE06 for the band edges that are marked so", "program": "dft", "known_error": "In our tests on ten faces, ionisation energies were on average 0.4 eV off in HSE06 and 0.8 in r²SCAN, and up to 1.1 and 1.7 too low (MgO), and seven faces' affinities 0.3 and 0.4 eV off on average, and up to 0.9 and 1.2; the surface energy is untested."}, "notes": ["The cut breaks 5.5 Ag–Se (2.61 Å), 2.8 Cu–Se (2.43 Å) and 2.8 Ga–Se (2.44 Å) bonds per nm², for the two new faces together.", "The slab's two sides differ, so its energy and stress are their means, and any pair of numbers is in the order of the terminations.", "The slab is bare and stoichiometric. A learned potential (PET-OMat) chose its cut and starting positions, from which r²SCAN relaxed it, with its middle held. A reconstruction may have been missed.", "The remaining notes are on the crystal's structure and ground state.", "r²SCAN puts Cu's and Ag's filled d levels too high, so such a compound's gap is typically 0.6 to 1.1 eV too narrow, and can close."], "caution": "Some of these results are doubtful; see the notes after them.", "structure": {"cell": {"a": 5.785, "c": 11.144}, "sites": [["Ag", "2a", 0, 0, 0], ["Cu", "2c", 0, 0.5, 0.25], ["Ga", "2b", 0, 0, 0.5], ["Ga", "2d", 0, 0.5, 0.75], ["Se", "8g", 0.2352, 0.2361, 0.3682]], "relaxed_in": "r²SCAN", "starting_structure": "a calculated one from the Materials Project", "slab": {"atoms": 32, "thickness_A": 20.5, "surface_cell": {"a": 5.78, "b": 6.91, "gamma": 114.7}}}, "values": {"mean_surface_energy_J_per_m2": 0.41, "ionisation_energy_eV": [5.1, 5.37], "electron_affinity_eV": [4.52, 4.79], "ionisation_energy_hse06_eV": [5.6, 5.88], "electron_affinity_hse06_eV": [4.29, 4.57], "mean_tensile_surface_stress_averaged_over_directions_N_per_m": 0.0, "outer_atoms_move_out_from_slab_middle_A": [{"Ag": -0.83}, {"Se": -0.16}]}, "ground_state": {"method": "r²SCAN", "program": "dft", "energy_above_hull_meV_per_atom": 11, "magnetic_order": "none"}, "notes_on_the_results": {"notes": ["Relaxing moves Ag atoms by up to 1.0 Å, so the values are of a face that has rearranged, and may no longer end as it was cut.", "Another cut of this face gives 0.38 J/m², as the mean of its two sides."]}, "run_times": {"this_property": ["The learned potential PET-OMat, first guess at the structure, which DFT may not use (8 atoms): 9 s on 4 vCPUs (AMD EPYC).", "The learned potential PET-OMat, screening and relaxations of candidate slabs, 3 runs (at most 128 atoms): from 41 s (1 face) to 7.2 min (14 faces) on 16 vCPUs, summing to 9.3 min.", "r²SCAN single point, 19 runs: from 16 s (48 atoms, 3 k-points, cell with vacuum) to 12 min (144 atoms, 20 k-points, cell with vacuum) on 16 vCPUs (AMD EPYC), summing to 35 min.", "r²SCAN single point, 6 runs: from 30 s (8 atoms, 225 k-points) to 42 s (24 atoms, 9 k-points, cell with vacuum) on 4 vCPUs (AMD EPYC), summing to 3.6 min.", "r²SCAN relaxation in a fixed cell, 8 runs (cell with vacuum): from 30 s (24 atoms, 16 k-points, 5 steps) to 1.9 min (72 atoms, 8 k-points, 6 steps) on 16 vCPUs (AMD EPYC), summing to 7.5 min.", "r²SCAN single point with band energies, 4 runs (cell with vacuum): from 64 s (32 atoms, 25 k-points, bands at 29 k-points) to 3.2 min (72 atoms, 10 k-points, bands at 22 k-points) on 16 vCPUs (AMD EPYC), summing to 6.8 min.", "r²SCAN single point with band energies, 2 runs (8 atoms, bands at 1 k-point): 9 s (75 k-points) and 12 s (5×5×5 k-mesh) on 4 vCPUs (AMD EPYC).", "HSE06 single point with band energies (8 atoms, 75 k-points, bands at 1 k-point): 22 s on 16 vCPUs (AMD EPYC).", "HSE06 single point, 4 runs (cell with vacuum): from 6.2 min (24 atoms, 9 k-points) to 26 min (48 atoms, 3 k-points) on 16 vCPUs (AMD EPYC), summing to 48 min.", "Together these used 29 vCPU-hours.", "These runs were for 5 cuts of its faces together."]}}